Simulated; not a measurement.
{"formula": "KNaAmNbO5", "space_group": "P4/nmm", "property": "relaxed structure and formation energy", "method": {"name": "r²SCAN", "program": "dft", "known_error": "On compounds of Pa to Cm in our tests, with or without rVV10, it missed over 50 measured formation enthalpies by 0.07 to 0.08 eV per atom and 147 volumes by 2.2% on average."}, "notes": ["DFT took every step of the relaxation. No distortion of lower symmetry was looked for, except any that an order of spins or orbitals brings, so the crystal may be unstable against one.", "The values with spin–orbit coupling rest on a further run, with no atom moved and the spins started along c. All the others leave it out. With Pa to Cm we haven't tested the coupling's effect on the formation energy against measurement, and it can differ much between functionals and between programs.", "The hull is built from a list of measured and predicted phases of these elements, in the same method. Most of those were relaxed by a learned potential and then loosely by DFT, which in a few left the potential's cell as it was.", "In our tests the cohesive energies of 22 transition metals missed by 0.4 eV per atom on average, and a compound carries its elements' errors in proportion.", "In our tests the cohesive energies of Th to Cm missed by up to 1 eV per atom.", "The density takes Am's mass number as 243.", "A label such as O1 counts that element's sites, in the structure's order.", "Our list of phases has no other structure of this formula, so none was compared.", "Nearly all the compounds of Am from which the hull is built are copies of like elements' compounds, so a missing competing phase is likelier than usual.", "A partly filled 5f shell has several states in r²SCAN, and a calculation can end in one that is up to 0.1 eV per atom above the lowest, with another gap and another ranking of the magnetic orders. In our tests against measurement, r²SCAN bound trivalent americium too weakly, by about 0.8 eV for each Am atom, and tetravalent by 0.4. So it can make americium divalent where it really isn't.", "The moments on americium are the spins alone, without the orbital moment. In trivalent americium, the usual kind, the orbital moment cancels the spin, so americium may really have no moment.", "Americium has no stable isotope, so this crystal is radioactive.", "With spin–orbit coupling a gap in r²SCAN is usually too narrow, so it needn't be nearer the real one than the gap without.", "r²SCAN can choose the wrong magnetic order, or give one to a crystal that really has none."], "structure": {"origin_choice": 2, "cell": {"a": 5.707, "c": 8.228}, "sites": [["K", "2a", 0.75, 0.25, 0], ["Na", "2c", 0.25, 0.25, 0.2424], ["Am", "2b", 0.75, 0.25, 0.5], ["Nb", "2c", 0.25, 0.25, 0.7426], ["O", "2c", 0.25, 0.25, 0.9662], ["O", "8j", 0.019, 0.019, 0.671]], "relaxed_in": "r²SCAN", "before_relaxation": {"source": "a guess, made by putting other elements into another crystal's structure, with its cell estimated from like compounds, by learned potentials and a fit to DFT's volumes", "space_group": "P4/nmm", "origin_choice": 2, "cell": {"a": 5.684, "c": 8.298}, "sites": [["K", "2a", 0.75, 0.25, 0], ["Na", "2c", 0.25, 0.25, 0.2427], ["Am", "2b", 0.75, 0.25, 0.5], ["Nb", "2c", 0.25, 0.25, 0.7415], ["O", "2c", 0.25, 0.25, 0.967], ["O", "8j", 0.0163, 0.0163, 0.6682]]}}, "values": {"formation_energy_eV_per_atom": -2.783, "energy_above_hull_meV_per_atom": 0, "cohesive_energy_eV_per_atom": 5.54, "band_gap_eV": 1.03, "gap_is_direct": false, "least_direct_gap_eV": 1.07, "density_g_per_cm3": 5.92, "volume_Å3_per_atom": 14.89, "magnetic_order": "antiferromagnetic", "kind_of_order_is_decided_in_this_method": true, "net_moment_μB_per_formula_unit": 0.0, "formation_energy_with_spin_orbit_eV_per_atom": -2.794, "band_gap_with_spin_orbit_eV": 0.73, "dimensions_of_bonding": 3, "is_polar": false, "nearest_neighbours_Å": {"Nb–O": 1.84, "Na–O": 2.27, "Am–O": 2.46, "K–O": 2.87}, "neighbours": {"K": "12 O (4 at 2.87 and 8 at 3.38 Å) [distorted KO₁₂ cuboctahedron]", "Na": "5 O (1 at 2.27 and 4 at 2.28 Å) [NaO₅ square pyramid]", "Am": "8 O at 2.46 Å [AmO₈ cube]", "Nb": "5 O (1 at 1.84 and 4 at 1.96 Å) [NbO₅ square pyramid]", "O1": "1 Nb at 1.84 Å, 1 Na at 2.27 Å and 4 K at 2.87 Å", "O2": "1 Nb at 1.96 Å, 1 Na at 2.28 Å, 2 Am at 2.46 Å and 2 K at 3.38 Å"}, "shortest_distances_of_other_pairs_Å": {"K–Na": 3.48, "Am–Nb": 3.48, "K–Nb": 3.55, "Na–Am": 3.55}, "lowest_mixture_of_other_formulas": [{"formula": "K2Na2Am4Nb2O13", "space_group": "C2/c", "share_of_atoms": 0.639, "formation_energy_eV_per_atom": -2.874, "structure_is_by_analogy": true}, {"formula": "Na3NbO4", "space_group": "C2/m", "share_of_atoms": 0.148, "formation_energy_eV_per_atom": -2.438, "structure_is_from": "the Materials Project"}, {"formula": "KNbO3", "space_group": "R3m", "share_of_atoms": 0.139, "formation_energy_eV_per_atom": -2.777, "structure_is_from": "the Materials Project"}, {"formula": "K3NbO4", "space_group": "P-1", "share_of_atoms": 0.074, "formation_energy_eV_per_atom": -2.393, "structure_is_by_analogy": true}], "energy_above_that_mixture_meV_per_atom": -23}, "notes_on_the_results": {"notes": ["Through its 5 O, Na shares edges with 4 Am, and corners with 5 Nb. Through its 8 O, Am shares edges with 4 Na, 4 Am and 4 Nb. Through its 5 O, Nb shares edges with 4 Am, and corners with 5 Na. That count leaves out K.", "The formation energy is relative to bcc K, bcc Na, distorted double hcp Am (antiferromagnetic in r²SCAN, unlike the real metal), bcc Nb and O₂ molecules.", "The relaxed crystal is itself among the listed phases, one built by analogy with a form of KNaEuNbO₅.", "The band gap is indirect, from R to A. The least direct gap lies at A. r²SCAN puts the filled 5f levels of americium too high and the empty ones too low, so the real gap may be much wider than r²SCAN's, as it was by 1.5 to 2 eV in our tests of three dioxides."]}, "run_times": {"relaxation_and_ground_state": ["r²SCAN single point, 5 runs (18 atoms, spin-polarised): from 28 s (36 k-points) to 1.7 min (150 k-points) on 4 vCPUs (Intel Xeon), summing to 4.6 min.", "r²SCAN single point, 7 runs (spin-polarised): from 7 s to 30 s (both of those: 36 atoms, 32 k-points, light settings) on 16 vCPUs, summing to 1.8 min.", "r²SCAN relaxation (18 atoms, 64 k-points, spin-polarised, 7 steps): 29 s on 16 vCPUs (AMD EPYC).", "r²SCAN single point with band energies, 2 runs (18 atoms, 150 k-points, spin-polarised): 35 s (bands at 22 k-points) and 47 s (bands at 44 k-points) on 16 vCPUs (Intel Xeon).", "r²SCAN single point with band energies (18 atoms, 36 k-points, bands at 12 k-points, spin-polarised): 69 s on 4 vCPUs (Intel Xeon).", "r²SCAN+SOC single point with band energies, 2 runs (18 atoms, 36 k-points): 1.7 min (bands at 12 k-points) and 7.3 min (with a search for the band edges over many further k-points) on 16 vCPUs (Intel Xeon).", "Together these used 3.7 vCPU-hours."]}}